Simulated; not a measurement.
{"formula": "K3Ag2Br7", "space_group": "I4/mmm", "property": "Bader charges", "method": {"name": "r²SCAN+rVV10, with Bader's analysis of the density", "program": "our DFT code", "known_error": "In our tests on over 100 crystals, our DFT code's and VASP's mean charges of an element differed by 0.01 e in the median, and by about 0.3 e at most, in perchlorates, where our DFT code's match a calculation with all the electrons."}, "notes": ["Sites are numbered by element in the order of the structure's list, and are given only where an element's atoms differ by 0.05 e or more.", "A Bader charge is not an oxidation state: in a salt it's usually smaller, and in an alloy it also counts how the atoms share the space.", "Our own script averages the atoms' charges, and gives any maximum of the density on a bond between two like atoms of a non-metal or metalloid to those atoms.", "Electrons between the atoms, as in an electride, count as an atom's unless the density has a maximum there."], "caution": "The crystal's structure or ground state is in some doubt; see the notes after the results.", "structure": {"cell": {"a": 5.313, "c": 26.458}, "sites": [["K", "2a", 0, 0, 0], ["K", "4e", 0, 0, 0.1778], ["Ag", "4e", 0, 0, 0.3999], ["Br", "2b", 0, 0, 0.5], ["Br", "4e", 0, 0, 0.2995], ["Br", "8g", 0, 0.5, 0.0942]], "relaxed_in": "r²SCAN+rVV10", "starting_structure": "a calculated one from the Alexandria database"}, "values": {"mean_charges_e": {"K": 0.88, "Ag": 0.64, "Br": -0.56}, "charges_of_unlike_sites_e": {"Br1": -0.45, "Br2": -0.66, "Br3": -0.54}, "mean_basin_volumes_Å3": {"K": 23.5, "Ag": 16.5, "Br": 37.7}}, "ground_state": {"method": "r²SCAN+rVV10", "program": "our DFT code", "energy_above_hull_meV_per_atom": 19, "magnetic_order": "none"}, "notes_on_the_results": {"notes": ["The remaining notes are on the crystal's structure and ground state.", "By the formula's charges, there are holes on its Ag or its anions, which r²SCAN+rVV10 may spread too far. So the real crystal may have moments or a gap, as most other salts with such holes do in our calculations."]}, "run_times": {"this_property": ["Our DFT code, r²SCAN+rVV10 single point with Bader charges (12 atoms, 256 k-points): 18 s on 16 vCPUs (Intel Xeon)."]}}